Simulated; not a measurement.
{"material": "Hf0.5Zr0.5O2 with Zn on 3.12% of the cation sites and compensating vacancies on 1.56% of the O sites, as a (001) film at -2% biaxial strain", "series": ["Hf0.5Zr0.5O2 with 1 X on cation sites and 1 anion vacancy, in a cell of 32 formula units, as a (001) film at -2% strain: the element X changes", "Hf0.5Zr0.5O2 with 1 Zn on cation sites and 1 anion vacancy, in a cell of 32 formula units, as a (001) film: the strain changes"], "method": "Plane-wave PAW DFT in our DFT code, with static nuclei, in a neutral periodic cell of 32 formula units, Zr16Hf15ZnO63. Structures were searched with the learned potential PET-MAD, which also proposed the steps, and relaxed on r²SCAN+rVV10's forces at the k-point (¼, ¼, ¼). Values in r²SCAN, PBEsol and LDA are each relaxed again in that functional, on its own lattice, and HSE06's are single points on the r²SCAN+rVV10 structures. Energies, gaps and charges are taken on four k-points that include Γ, after a search for lower electronic states, which also tries spin in the main method, and in the others if the gap is narrow. A gap is between the last filled and the first empty level there, a defect's included. The smooth cutoff is centred at 570 eV, or 510 eV in HSE06. The film is a bulk cell with no surfaces, whose plane is held at this strain from the same composition's stress-free polar phase (positive is tensile). It can stretch and shear out of that plane. The polar phase's long axis is a, its polar and spacer layers alternate along b, and its polar axis is c. Space groups are those of the pure oxides. Each phase was tested for a plateau by relaxing its atoms further, towards 0.001 eV/Å, and then its cell if they moved, and any fall of over 0.5 meV per formula unit was kept. The cations are in one fixed quasi-random arrangement. VASP 6.6.1 repeated the r²SCAN+rVV10 points at (¼, ¼, ¼) and 600 eV. Coordinations are Hoppe's effective ones, with their weighted bond lengths. PET-MAD tried each compensating vacancy or guest anion on each site in turn, separately in each stress-free phase. The search for the tetragonal phase leans against forms in which Hf and Zr lose their eighth bond, and of two searches for a sevenfold phase, one that keeps it whole is preferred to one that half collapses. Each rival phase is clamped to the same plane, in the lowest of the orientations that fit it best. The polar phase has the film's named orientation, and is listed again in its own lowest one, which is the fair match for its rivals. Lattices are in the first one's axes. The orientations that are tried follow the pure phase's shape and symmetry, so with dopants or vacancies an untried one can lie lower. The other methods keep the main one's orientations, which needn't be their lowest, as the functionals differ in how far they favour a denser one. A phase that wasn't found may last in an orientation that fits less well. Two cells' levels are lined up by the mean electrostatic potential at their O atoms. There is no vibrational, surface or interface energy.", "known_errors": ["The checks against measurements give mean differences, for r²SCAN+rVV10 unless another method is named. Our marks were set beforehand. A value's is in brackets, and changes between compositions or stresses have to be within 50% of their size, with 80% going the right way.", "The polar phase's lattice constants, against measured ones of HfO2 with Ce, Y or Zr and of ZrO2: 0.6% off on 16 values (mark 1%). This met our marks.", "The HSE06 gap, against a film of Hf0.5Zr0.5O2: 6% too high on 1 value (mark 10%). This met our marks.", "The tetragonal phase's energy over the monoclinic's at 0 K, against the heats of that change in hot HfO2 and ZrO2: 28% too high on 2 values (mark 30%); the change is 98% off. This missed our marks.", "Whether the dopants with which one lab found a high remanent polarisation (Y, La, Sr, Ba, Nd, Sm and Er) favour polar over monoclinic HfO2, at 6.25%, more than those with a low one (Al, Ga, In, Mg, Co and Ni): 42 of 42 pairs go the right way. This met our marks. The order within either group wasn't tested.", "Which way HfO2's phases move with more Y, Sr, Ba, Mg or Ce, against experiment: 5 of 6 go the right way. This met our marks. The wrong one is Mg's.", "Other dopants weren't checked, nor the effects of vacancies or strain.", "VASP's r²SCAN+rVV10 differs by 6% on 23 energies (of 36 meV per formula unit on average).", "In undoped crystals, on 33 energies (of 47 meV per formula unit on average), the differences from the RPA are 6% for r²SCAN+rVV10, 33% for r²SCAN, 13% for PBEsol, 35% for LDA and 50% for HSE06.", "A doped cell's stress-free phases are searched twice, the second time harder. So a lower form may remain.", "Another quasi-random arrangement of the dopants changed 84 energies between phases by 24% on average, and 28 meV per formula unit at most."], "energy_over_the_polar_phase_meV_per_formula_unit": {"monoclinic (P2₁/c)": {"r²SCAN+rVV10": -27.5, "r²SCAN": -42.6, "PBEsol": -42.6, "LDA": -30.0, "HSE06": -50.3, "r²SCAN+rVV10 in VASP": -27.4, "methods_agree_on_the_sign": "yes"}, "antipolar orthorhombic (Pbca)": {"r²SCAN+rVV10": -43.2, "r²SCAN": -37.9, "PBEsol": -38.9, "LDA": -42.5, "HSE06": -41.0, "r²SCAN+rVV10 in VASP": -43.0, "methods_agree_on_the_sign": "yes"}, "tetragonal (P4₂/nmc)": {"r²SCAN+rVV10": 27.2, "r²SCAN": 24.4, "PBEsol": 24.6, "LDA": 11.0, "HSE06": 23.9, "r²SCAN+rVV10 in VASP": 28.2, "methods_agree_on_the_sign": "yes"}, "best-oriented polar": {"r²SCAN+rVV10": -24.7, "r²SCAN": -23.2, "PBEsol": -23.4, "LDA": -25.1, "HSE06": -28.3, "r²SCAN+rVV10 in VASP": -24.1, "methods_agree_on_the_sign": "yes"}}, "lowest_of_these": {"r²SCAN+rVV10": "antipolar", "r²SCAN": "monoclinic", "PBEsol": "monoclinic", "LDA": "antipolar", "HSE06": "monoclinic", "r²SCAN+rVV10 in VASP": "antipolar"}, "changes": {"from": "Hf0.5Zr0.5O2 with Zn on 3.12% of the cation sites and compensating vacancies on 1.56% of the O sites, as a (001) film at 0% biaxial strain", "the monoclinic (P2₁/c) phase's energy over that of the polar phase in the film's named orientation, in meV per formula unit": {"r²SCAN+rVV10": 4.9, "r²SCAN": 3.1, "PBEsol": 5.5, "LDA": 7.1, "HSE06": 4.2, "methods_agree_on_the_sign": "yes"}, "the antipolar orthorhombic (Pbca) phase's energy over that of the polar phase in the film's named orientation, in meV per formula unit": {"r²SCAN+rVV10": -32.4, "r²SCAN": -31.1, "PBEsol": -30.8, "LDA": -32.5, "HSE06": -35.6, "methods_agree_on_the_sign": "yes"}, "the tetragonal (P4₂/nmc) phase's energy over that of the polar phase in the film's named orientation, in meV per formula unit": {"r²SCAN+rVV10": -11.6, "r²SCAN": -14.9, "PBEsol": -12.3, "LDA": -18.3, "HSE06": -14.7, "methods_agree_on_the_sign": "yes", "note": "The other case's record lists a doubt on this."}, "the best-oriented polar phase's energy over that of the polar phase in the film's named orientation, in meV per formula unit": {"r²SCAN+rVV10": -24.7, "r²SCAN": -23.2, "PBEsol": -23.4, "LDA": -25.1, "HSE06": -28.3, "methods_agree_on_the_sign": "yes"}, "the polar phase's gap, in eV": {"r²SCAN+rVV10": 0.07, "r²SCAN": 0.07, "PBEsol": 0.05, "LDA": 0.06, "HSE06": 0.06, "methods_agree_on_the_sign": "yes"}, "the polar phase's last filled and first empty levels, in eV": {"HSE06": [0.0, 0.06]}}, "phases": {"polar orthorhombic (Pca2₁)": {"search": "PET-MAD relaxed 17 starts, of which 17 kept this phase, and r²SCAN+rVV10 refined 1.", "r²SCAN+rVV10": {"a_b_c_A": [5.138, 4.937, 5.144], "angles_deg": [90.0, 90.1, 90.0], "volume_per_cation_site_A3": 32.62, "by_element": {"Zn": {"coordination": 5.1, "bond_A": 2.085, "bader_charge_e": 1.37}, "Hf": {"coordination": 6.7, "bond_A": 2.113, "bader_charge_e": 2.72}, "Zr": {"coordination": 6.7, "bond_A": 2.128, "bader_charge_e": 2.68}, "O": {"coordination": 3.4, "bond_A": 2.118, "bader_charge_e": -1.35}}, "mean_anion_shifts_from_fluorite_A": {"tetragonal_along_a": 0.329, "polar_along_c": 0.289, "antipolar_along_c": 0.292}, "mean_stress_in_the_plane_GPa": -9.6, "rms_shift_from_the_pure_phase_A": 0.09}, "r²SCAN": {"a_b_c_A": [5.155, 4.948, 5.156], "angles_deg": [89.9, 90.1, 90.0]}, "PBEsol": {"a_b_c_A": [5.131, 4.932, 5.138], "angles_deg": [89.9, 90.1, 90.0]}, "LDA": {"a_b_c_A": [5.086, 4.895, 5.099], "angles_deg": [90.0, 90.2, 90.0]}, "gap_eV": {"r²SCAN+rVV10": 4.02, "r²SCAN": 4.09, "PBEsol": 3.6, "LDA": 3.58, "HSE06": 5.2}, "lowest_sites_found": [{"what": "anion vacancy", "bonded_sites": ["Hf", "Zn", "Zr"], "nearest_dopant_A": 2.0}]}, "monoclinic (P2₁/c)": {"search": "PET-MAD relaxed 20 starts, of which 20 kept this phase, and r²SCAN+rVV10 refined 4.", "r²SCAN+rVV10": {"a_b_c_A": [5.138, 4.937, 5.354], "angles_deg": [98.0, 89.9, 90.0], "volume_per_cation_site_A3": 33.63, "by_element": {"Zn": {"coordination": 5.4, "bond_A": 2.099, "bader_charge_e": 1.37}, "Hf": {"coordination": 6.6, "bond_A": 2.106, "bader_charge_e": 2.71}, "Zr": {"coordination": 6.5, "bond_A": 2.118, "bader_charge_e": 2.67}, "O": {"coordination": 3.4, "bond_A": 2.112, "bader_charge_e": -1.35}}, "mean_stress_in_the_plane_GPa": -9.5}, "r²SCAN": {"a_b_c_A": [5.155, 4.948, 5.385], "angles_deg": [98.1, 89.9, 90.0]}, "PBEsol": {"a_b_c_A": [5.131, 4.932, 5.366], "angles_deg": [98.3, 89.9, 90.0]}, "LDA": {"a_b_c_A": [5.086, 4.895, 5.313], "angles_deg": [98.3, 90.0, 90.0]}, "gap_eV": {"r²SCAN+rVV10": 4.18, "r²SCAN": 4.25, "PBEsol": 3.68, "LDA": 3.65, "HSE06": 5.33}, "last_filled_and_first_empty_levels'_shifts_from_the_polar_phase_eV": {"HSE06": [-0.07, 0.06]}, "lowest_sites_found": [{"what": "anion vacancy", "bonded_sites": ["Hf", "Zn", "Zr"], "nearest_dopant_A": 2.0}]}, "antipolar orthorhombic (Pbca)": {"search": "PET-MAD relaxed 17 starts, of which 17 kept this phase, and r²SCAN+rVV10 refined 1.", "r²SCAN+rVV10": {"a_b_c_A": [5.138, 4.937, 5.243], "angles_deg": [89.6, 89.8, 90.0], "volume_per_cation_site_A3": 33.26, "by_element": {"Zn": {"coordination": 5.8, "bond_A": 2.141, "bader_charge_e": 1.37}, "Hf": {"coordination": 6.7, "bond_A": 2.126, "bader_charge_e": 2.73}, "Zr": {"coordination": 6.8, "bond_A": 2.147, "bader_charge_e": 2.69}, "O": {"coordination": 3.4, "bond_A": 2.135, "bader_charge_e": -1.35}}, "mean_stress_in_the_plane_GPa": -0.2}, "r²SCAN": {"a_b_c_A": [5.155, 4.948, 5.254], "angles_deg": [89.6, 89.8, 90.0]}, "PBEsol": {"a_b_c_A": [5.131, 4.932, 5.237], "angles_deg": [89.6, 89.8, 90.0]}, "LDA": {"a_b_c_A": [5.086, 4.895, 5.196], "angles_deg": [89.6, 89.8, 90.0]}, "gap_eV": {"r²SCAN+rVV10": 4.14, "r²SCAN": 4.22, "PBEsol": 3.7, "LDA": 3.66, "HSE06": 5.32}, "last_filled_and_first_empty_levels'_shifts_from_the_polar_phase_eV": {"HSE06": [-0.11, 0.01]}, "lowest_sites_found": [{"what": "anion vacancy", "bonded_sites": ["Hf", "Hf", "Zn"], "nearest_dopant_A": 2.0}]}, "tetragonal (P4₂/nmc)": {"search": "PET-MAD relaxed 18 starts, of which 18 kept this phase, and r²SCAN+rVV10 refined 2.", "r²SCAN+rVV10": {"a_b_c_A": [5.138, 4.937, 5.204], "angles_deg": [90.4, 89.8, 90.0], "volume_per_cation_site_A3": 33.01, "by_element": {"Zn": {"coordination": 3.6, "bond_A": 1.966, "bader_charge_e": 1.36}, "Hf": {"coordination": 6.5, "bond_A": 2.125, "bader_charge_e": 2.73}, "Zr": {"coordination": 6.6, "bond_A": 2.144, "bader_charge_e": 2.69}, "O": {"coordination": 3.3, "bond_A": 2.131, "bader_charge_e": -1.36}}, "mean_stress_in_the_plane_GPa": -3.5, "rms_shift_from_the_pure_phase_A": 0.14, "share_of_Hf_and_Zr_with_eight_bonds_of_those_that_vacancies_allow": 0.96}, "r²SCAN": {"a_b_c_A": [5.155, 4.948, 5.268], "angles_deg": [86.4, 90.3, 90.0]}, "PBEsol": {"a_b_c_A": [5.131, 4.932, 5.192], "angles_deg": [90.4, 89.8, 90.0]}, "LDA": {"a_b_c_A": [5.086, 4.895, 5.119], "angles_deg": [90.2, 90.2, 90.0]}, "gap_eV": {"r²SCAN+rVV10": 4.45, "r²SCAN": 4.49, "PBEsol": 3.99, "LDA": 3.94, "HSE06": 5.63}, "last_filled_and_first_empty_levels'_shifts_from_the_polar_phase_eV": {"HSE06": [-0.12, 0.31]}, "lowest_sites_found": [{"what": "anion vacancy", "bonded_sites": ["Hf", "Hf", "Zn", "Zr"], "nearest_dopant_A": 2.1}]}, "non-polar orthorhombic (Pbcn)": {"search": "PET-MAD relaxed 3 starts, of which 0 kept this phase, and r²SCAN+rVV10 refined 1.", "not_found": "In r²SCAN+rVV10 it relaxed to a structure nearer to the polar phase. It ended 0.09 Å rms from the pure polar phase, with 0 atoms over 0.7 Å from its sites, and 4% of the way to another variant of it. That end lies at -23.8 meV per formula unit from the polar phase."}, "best-oriented polar": {"search": "PET-MAD relaxed 18 starts, of which 18 kept this phase, and r²SCAN+rVV10 refined 1.", "r²SCAN+rVV10": {"a_b_c_A": [5.138, 4.937, 5.265], "angles_deg": [89.7, 90.0, 90.0], "volume_per_cation_site_A3": 33.4, "by_element": {"Zn": {"coordination": 4.8, "bond_A": 2.077, "bader_charge_e": 1.36}, "Hf": {"coordination": 6.7, "bond_A": 2.125, "bader_charge_e": 2.73}, "Zr": {"coordination": 6.6, "bond_A": 2.14, "bader_charge_e": 2.69}, "O": {"coordination": 3.4, "bond_A": 2.13, "bader_charge_e": -1.35}}, "mean_stress_in_the_plane_GPa": -1.3}, "r²SCAN": {"a_b_c_A": [5.155, 4.948, 5.281], "angles_deg": [89.7, 90.0, 90.0]}, "PBEsol": {"a_b_c_A": [5.131, 4.932, 5.258], "angles_deg": [89.7, 90.0, 90.0]}, "LDA": {"a_b_c_A": [5.086, 4.895, 5.213], "angles_deg": [89.7, 90.0, 90.0]}, "gap_eV": {"r²SCAN+rVV10": 3.98, "r²SCAN": 4.05, "PBEsol": 3.58, "LDA": 3.54, "HSE06": 5.17}, "last_filled_and_first_empty_levels'_shifts_from_the_polar_phase_eV": {"HSE06": [-0.03, -0.06]}}}, "r²SCAN+rVV10_structure_of_the_polar_phase": {"cell_A": [[10.277, 0.0, 0.0], [0.0, 9.875, 0.0], [-0.024, 0.007, 10.287]], "fractional_positions": {"Zn": "0.0253 0.0212 0.0141", "Hf": "0.0181 0.0106 0.4950; 0.9840 0.2375 0.7483; 0.0175 0.5064 0.4984; 0.9836 0.7412 0.2536; 0.2676 0.2400 0.4992; 0.2679 0.7414 0.5000; 0.4834 0.2401 0.2500; 0.4837 0.2385 0.7484; 0.5111 0.5062 0.0015; 0.5172 0.5090 0.5021; 0.4808 0.7400 0.2514; 0.7374 0.0120 0.7478; 0.7711 0.2366 0.9964; 0.7679 0.2395 0.4985; 0.7494 0.7370 0.0127", "Zr": "0.9861 0.2383 0.2461; 0.0137 0.5133 0.0006; 0.9903 0.7381 0.7361; 0.2329 0.0102 0.2498; 0.2273 0.0120 0.7515; 0.2648 0.2398 0.9979; 0.2334 0.5103 0.2486; 0.2346 0.5065 0.7511; 0.2610 0.7461 0.9977; 0.5183 0.0114 0.9986; 0.5172 0.0108 0.4990; 0.4828 0.7416 0.7500; 0.7373 0.0121 0.2451; 0.7342 0.5038 0.2530; 0.7353 0.5074 0.7562; 0.7647 0.7411 0.5015", "O": "0.1347 0.1512 0.1275; 0.1211 0.1500 0.3760; 0.1294 0.1475 0.6219; 0.1261 0.1601 0.8691; 0.0626 0.4162 0.1821; 0.1853 0.4121 0.4329; 0.0651 0.4118 0.6810; 0.1862 0.4187 0.9391; 0.1268 0.6536 0.1248; 0.1201 0.6480 0.3761; 0.1330 0.6450 0.6217; 0.1140 0.6471 0.8719; 0.0631 0.9153 0.2032; 0.1891 0.9150 0.4386; 0.0625 0.9136 0.6758; 0.1553 0.9056 0.9274; 0.3843 0.1039 0.1237; 0.3707 0.1047 0.3747; 0.3803 0.1031 0.6246; 0.3706 0.1005 0.8742; 0.3159 0.3386 0.1845; 0.4363 0.3381 0.4337; 0.3161 0.3370 0.6810; 0.4351 0.3376 0.9278; 0.3787 0.6044 0.1249; 0.3696 0.6033 0.3759; 0.3819 0.6033 0.6247; 0.3658 0.6054 0.8765; 0.3159 0.8395 0.1801; 0.4359 0.8381 0.4311; 0.3123 0.8372 0.6844; 0.4308 0.8422 0.9317; 0.6322 0.1488 0.1229; 0.6214 0.1482 0.3729; 0.6312 0.1488 0.6239; 0.6214 0.1475 0.8733; 0.5632 0.4110 0.1829; 0.6844 0.4115 0.4346; 0.5661 0.4128 0.6859; 0.6863 0.4157 0.9379; 0.6250 0.6430 0.1304; 0.6175 0.6467 0.3774; 0.6331 0.6452 0.6295; 0.6123 0.6457 0.8813; 0.5697 0.9069 0.1773; 0.6866 0.9127 0.4303; 0.5666 0.9128 0.6827; 0.6972 0.9115 0.9312; 0.8828 0.1034 0.1190; 0.8710 0.1030 0.3722; 0.8809 0.1025 0.6201; 0.8710 0.1049 0.8693; 0.8155 0.3361 0.1784; 0.9334 0.3384 0.4301; 0.8139 0.3383 0.6795; 0.9293 0.3498 0.9206; 0.8760 0.6035 0.1264; 0.8692 0.6031 0.3771; 0.8831 0.5999 0.6266; 0.8692 0.6415 0.8815; 0.8191 0.8391 0.1754; 0.9357 0.8357 0.4366; 0.8180 0.8388 0.6860"}}, "notes_on_the_results": {"doubts": ["Of the Hf and Zr that could have eight bonds in the tetragonal cell, fewer keep them in r²SCAN (37%) than in r²SCAN+rVV10 (96%). So that cell has distorted there, and part of the difference between the functionals is one of structure."]}, "run_times": ["one phase's search with PET-MAD, and its r²SCAN+rVV10 relaxations in our DFT code, 10 runs (95 atoms): 557 to 2,485 s each on 4 vCPUs (AMD EPYC).", "tighter r²SCAN+rVV10 relaxations of the phases in our DFT code, 6 runs (95 atoms): 53 to 311 s each on 8 vCPUs (AMD EPYC 9755, Intel Xeon).", "one phase's r²SCAN+rVV10 relaxations in our DFT code as a clamped film, with starts and steps from PET-MAD, 6 runs (95 atoms): 164 to 535 s each on 8 vCPUs (AMD EPYC, AMD EPYC 9755, Intel Xeon).", "r²SCAN+rVV10 single points in our DFT code, with a search for lower electronic states and Bader charges (95 atoms): 2,182 s on 8 vCPUs (AMD EPYC 9755).", "the phases, bands and saddle relaxed again in r²SCAN, in our DFT code, with steps from PET-MAD (95 atoms): 1,857 s on 8 vCPUs (AMD EPYC 9755).", "tighter r²SCAN relaxations of the phases in our DFT code (95 atoms): 274 s on 8 vCPUs (AMD EPYC 9755).", "r²SCAN single points in our DFT code, with a search for lower electronic states (95 atoms): 846 s on 8 vCPUs (AMD EPYC 9755).", "the phases, bands and saddle relaxed again in PBEsol, in our DFT code, with steps from PET-MAD (95 atoms): 1,673 s on 8 vCPUs (AMD EPYC 9755).", "tighter PBEsol relaxations of the phases in our DFT code (95 atoms): 237 s on 8 vCPUs (AMD EPYC 9755).", "PBEsol single points in our DFT code, with a search for lower electronic states (95 atoms): 206 s on 8 vCPUs (AMD EPYC 9755).", "the phases, bands and saddle relaxed again in LDA, in our DFT code, with steps from PET-MAD (95 atoms): 2,116 s on 8 vCPUs (AMD EPYC 9755).", "tighter LDA relaxations of the phases in our DFT code (95 atoms): 183 s on 8 vCPUs (AMD EPYC 9755).", "LDA single points in our DFT code, with a search for lower electronic states (95 atoms): 278 s on 8 vCPUs (AMD EPYC 9755).", "HSE06 single points in our DFT code, with a search for lower electronic states (95 atoms): 73 s on one H100."]}